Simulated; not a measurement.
{"formula": "YTe3", "space_group": "Cmcm", "property": "vacancy", "of": {"defect": "Y vacancy", "charge": 0}, "method": {"name": "r²SCAN+rVV10 supercell, relaxed in a fixed cell", "program": "dft", "known_error": "In 25 pure metals the vacancy's energy was 0.3 eV from the measured one on average and up to 1.1 eV off; no alloy or metallic compound was checked, and of magnetic compounds only two oxides, whose O vacancies were 0.3 and 0.9 eV too high."}, "notes": ["It is in a supercell of 48 atoms that repeats every 9.7 Å.", "Its cell was run without spin, so no moment was looked for.", "In the compound the chemical potential of Y is at most its element's, and wherever it is lower, the vacancy costs less by as much.", "The values leave out spin–orbit coupling."], "caution": "Some of these results are doubtful; see the notes after them.", "structure": {"cell": {"a": 4.271, "b": 25.746, "c": 4.363}, "sites": [["Y", "4c", 0, 0.1702, 0.25], ["Te", "4c", 0, 0.2942, 0.25], ["Te", "4c", 0, 0.5726, 0.25], ["Te", "4c", 0, 0.9272, 0.25]], "relaxed_in": "r²SCAN+rVV10", "starting_structure": "a calculated one from the Materials Project"}, "values": {"formation_energy_with_its_atom_put_in_its_element_eV": 6.23, "the_same_with_no_atom_moved_eV": 6.34, "element_as": "hcp Y (space group P6_3/mmc, ferromagnetic in r²SCAN+rVV10, unlike the real metal; the moments lower that metal by about 40 meV per Y atom)", "change_of_net_moment_muB": null}, "ground_state": {"method": "r²SCAN+rVV10", "program": "dft", "energy_above_hull_meV_per_atom": 0, "magnetic_order": "none"}, "notes_on_the_results": {"notes": ["The energy with no atom moved is rough, since it adds the gain by relaxing as found on the relaxation's coarser k-points.", "Relaxing moves the nearest atoms: 9 Te by between 0.12 Å inwards and 0.06 Å outwards.", "The final run's finer k-points lowered the vacancy's energy by 0.09 eV, which is included. A learned potential (PET-OMat) gave DFT its first guess, and found no other low minimum by pushing the atoms around this vacancy."]}, "run_times": {"this_property": ["The learned potential PET-OMat, relaxations of a supercell with a vacancy (47 atoms, 1 defect position): 30 s on 16 vCPUs (AMD EPYC).", "r²SCAN+rVV10 relaxation in a fixed cell, 2 runs (12 k-points): 43 s (48 atoms, 4 steps) and 56 s (47 atoms, 5 steps) on 16 vCPUs (AMD EPYC).", "r²SCAN+rVV10 single point, 3 runs: from 22 s (8 atoms, 576 k-points) to 2.8 min (47 atoms, 96 k-points) on 16 vCPUs (AMD EPYC), summing to 3.6 min.", "r²SCAN+rVV10 single point (8 atoms, 72 k-points): 14 s on 4 vCPUs (AMD EPYC).", "Together these used 93 vCPU-minutes.", "Its runs, timed or not, include those on the perfect crystal, but not any shared ones behind its element's energy."]}}